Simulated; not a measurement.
{"formula": "ZnC4N6", "space_group": "Pnma", "property": "core-level shift in X-ray photoemission", "of": {"line": "N 1s", "reference": "TiN, in space group 225"}, "method": {"name": "r²SCAN without spin–orbit coupling, with a core electron taken out of one atom in a supercell of 88 atoms, and the valence electrons relaxed (ΔSCF). Our own script subtracts the reference crystal's result", "program": "VASP 6.6.1, with our DFT code and pydefect 0.10.1 for a charged supercell's images", "known_error": "In our tests on 31 lines of mostly covalent crystals with a gap and no oxygen or halogen, it missed the measured shifts by 0.3 eV on average, usually too high, and by about 0.9 in diamond, AlN and ZnS, while in ionic oxides most shifts were about 1 eV too high."}, "notes": ["The hole leaves the supercell charged. The screening part includes a correction of +0.67 eV for its periodic images, with the electrons' permittivity of 2.1 to 3.1 that our DFT code gives in r²SCAN.", "Counted from the valence band's top, as the known error's measurements of such crystals are too, a shift tells as much of that top as of the atom's charge. Counted from the Fermi level, as most spectra are, the line would lie higher by up to that top's real distance from the conduction band. The top is r²SCAN's, whose error differs between kinds of state, so a small shift between two crystals with unlike tops may be the functional's.", "The sites of N are numbered as the structure lists them, and a value without a site is the mean over its atoms.", "A positive shift is a higher binding energy than the reference's. The initial-state part is from the level's depth in the ground state, and the screening part is positive where the hole is screened less well than in the reference. Satellites, vibrations and surfaces are left out.", "The level's depth is from the crystal's own cell, and the screening part from two runs of the supercell with the same settings, with the hole and without. There the hole's atom is a species of its own, and the others may have softer PAW files.", "The reference was calculated at its measured structure.", "The remaining notes are on the crystal's structure and ground state.", "The gap in r²SCAN+rVV10 is typically 20 to 30% too narrow, by our tests."], "values": {"binding_energy_from_the_valence_band_top_eV": 397.39, "binding_energy_shift_eV": 0.22, "initial_state_part_eV": -2.24, "screening_part_eV": 2.46, "binding_energy_from_the_valence_band_top_by_site_eV": {"N1": 396.9, "N2": 398.32, "N3": 398.32, "N4": 396.94, "N5": 396.94}, "binding_energy_shift_by_site_eV": {"N1": -0.27, "N2": 1.15, "N3": 1.15, "N4": -0.23, "N5": -0.23}, "initial_state_part_by_site_eV": {"N1": -2.61, "N2": -1.54, "N3": -1.55, "N4": -2.56, "N5": -2.58}, "screening_part_by_site_eV": {"N1": 2.33, "N2": 2.69, "N3": 2.7, "N4": 2.33, "N5": 2.35}, "counted_from": "the valence band's top", "reference_counted_from": "the Fermi level"}, "structure": {"cell": {"a": 7.659, "b": 7.6, "c": 11.332}, "sites": [["Zn", "4c", 0.2163, 0.25, 0.1558], ["C", "4c", 0.0643, 0.25, 0.478], ["C", "4c", 0.3627, 0.25, 0.4724], ["C", "8d", 0.2258, 0.1007, 0.7755], ["N", "4c", 0.0042, 0.25, 0.0649], ["N", "4c", 0.1612, 0.25, 0.8039], ["N", "4c", 0.2155, 0.25, 0.5259], ["N", "4c", 0.4188, 0.25, 0.0525], ["N", "8d", 0.2261, 0.0425, 0.2569]], "relaxed_in": "r²SCAN+rVV10", "starting_structure": "a measured one from the Crystallography Open Database"}, "ground_state": {"method": "r²SCAN+rVV10", "program": "our DFT code", "energy_above_hull_meV_per_atom": 293, "magnetic_order": "none"}, "run_times": {"this_property": ["Our DFT code, r²SCAN DFPT permittivity and Born charges with their ground state (44 atoms, 18 k-points, 32-point k-mesh for the field's response in a reduced basis): 4.0 min on 16 vCPUs (AMD EPYC).", "pydefect, image-charge correction: 2 s on 4 vCPUs (Intel Xeon).", "Its runs, timed or not, include those on its reference."]}}